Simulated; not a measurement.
{"formula": "CaTaO2N", "space_group": "Pmc2_1", "property": "the band gap in LAK, TASK, mTASK or HLE17, semilocal stand-ins for a hybrid", "method": {"name": "a meta-GGA made for gaps, starting from the crystal as relaxed in r²SCAN", "program": "VASP 6.6.1", "settings": {"functional": "LAK"}, "run_in": "LAK", "in_general": "Each meta-GGA is self-consistent on the ground state's structure and magnetic order, without spin–orbit coupling. Against measured gaps, our mean signed errors for s–p semiconductors and for insulators over 4.5 eV were: TASK +0.1 and −0.5 eV, mTASK +0.4 and +0.5, LAK −0.2 and −2.4, HLE17 −0.3 and −1.7, and r²SCAN −0.6 and −2.5. All were low for oxides with empty d shells, and TASK averaged −0.7 in oxides and fluorides. VASP gives the levels, and our own scripts find the band edges. Any check in GPAW calls Libxc through a wrapper of our own for LAK and HLE17, and makes some of its PAW files afresh.", "caveats": ["The real crystal has O and N mixed. This is an ordered model of it."]}, "structure": {"cell": {"a": 7.788, "b": 5.559, "c": 5.667}, "sites": [["Ca", "2a", 0, 0.2352, 0], ["Ca", "2b", 0.5, 0.2565, 0.0825], ["Ta", "4c", 0.2543, 0.2645, 0.5469], ["O", "2a", 0, 0.329, 0.5475], ["O", "2b", 0.5, 0.1531, 0.5026], ["O", "4c", 0.2034, 0.0378, 0.2348], ["N", "4c", 0.2953, 0.4643, 0.8154]], "relaxed_in": "r²SCAN", "starting_structure": "a calculated one from the Materials Project"}, "values": {"band_gap_in_LAK_in_eV": 2.25, "excess_of_the_least_direct_gap_over_the_band_gap_in_LAK_in_eV": 0.05}, "notes_on_the_results": {"notes": ["Band gap in LAK, by VASP, on the structure that r²SCAN gave: 2.25 eV, indirect, from the zone-boundary point k = (0.5, 0, 0) to Γ. The least direct gap is 2.30 eV, at Γ. Here k is in the reciprocal axes of the conventional cell.", "Band gap in r²SCAN itself, by our DFT code in the ground state: 2.01 eV, indirect, from the zone-boundary point k = (0.5, 0, 0) to Γ."]}, "run_times": {"this_calculation": ["VASP, LAK ground state and band-edge search (20 atoms, 36 k-points): 9.8 min on 16 vCPUs (AMD EPYC)."]}}